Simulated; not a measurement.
{"formula": "Sc4SbS3", "space_group": "P6_3/mmc", "property": "band gap", "method": {"name": "HSE06, without phonons or spin–orbit coupling", "program": "dft", "known_error": "In our tests HSE06 closed several narrow gaps, of up to 0.3 eV, and an optical one of 0.75 eV. A zero can also be false where the real crystal has a lower symmetry."}, "notes": ["The calculation keeps the crystal's symmetry, so it could miss a gap that needs orbitals or charges to order, or atoms to pair."], "structure": {"cell": {"a": 3.768, "c": 25.195}, "sites": [["Sc", "4e", 0, 0, 0.1745], ["Sc", "4f", "1/3", "2/3", 0.0597], ["Sb", "2c", "1/3", "2/3", 0.25], ["S", "2a", 0, 0, 0], ["S", "4f", "1/3", "2/3", 0.6173]], "relaxed_in": "r²SCAN", "starting_structure": "a calculated one from the Alexandria database"}, "values": {"band_gap_eV": 0.0, "band_gap_with_spin_orbit_eV": null}, "ground_state": {"method": "r²SCAN", "program": "dft", "energy_above_hull_meV_per_atom": 33, "band_gap_eV": 0.0, "band_gap_with_spin_orbit_eV": 0.0, "magnetic_order": "none"}, "notes_on_the_results": {"notes": ["HSE06 with spin–orbit coupling wasn't run, since so plain a metal would have no gap with it either."]}, "run_times": {"this_property": ["HSE06 single point with band energies (16 atoms, 98 k-points, bands at 8 k-points): 3.8 min on 16 vCPUs (AMD EPYC)."]}}